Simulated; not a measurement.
{"material": "LaSc₀.₇₅Lu₀.₂₅O₃/Ba₀.₅Pb₀.₅SnO₃ on BaSnO₃(001)", "family": "junctions of perovskite oxides", "design": {"substrate": "BaSnO3", "face": "001", "first": "LaSc0.75Lu0.25O3", "second": "Ba0.5Pb0.5SnO3"}, "junction": "LaSc₀.₇₅Lu₀.₂₅O₃/Ba₀.₅Pb₀.₅SnO₃ on BaSnO₃(001)", "structure": "perovskite", "substrate": "BaSnO₃", "face": "(001)", "method": {"program": "dft", "version": "0.2.0 for most permittivities and relaxations of superlattices", "settings": "PAW at 520 eV. Each layer is relaxed in r²SCAN as a strained bulk crystal. Its band edges are those of a dielectric-dependent hybrid, which is PBE0 with its share of exact exchange set once to the inverse of the layer's electronic permittivity in r²SCAN. r²SCAN adds the shifts from a finer k-mesh and from spin–orbit coupling. The potentials at the atoms of an r²SCAN superlattice line up the two layers, whose middles are held while the interfaces relax, and the barriers are the mean of its two interfaces'."}, "check_against_measurements": {"summary": "The barrier for holes was compared with five measured junctions (Schafranek et al., 2011; Treske et al., 2015; Baniecki et al., 2017; Kim et al., 2019; Hoffmann et al., 2026), which are too few for a verdict. Two of the five are photoemission values that their authors think 0.3 and 0.4 eV too small, and two more junctions were left out since laboratories disagree. Its mean error was 0.58 eV in a value, more than the measured values' mean size of 0.34 eV, and 0.43 eV in a change between two junctions, which beats predicting no change (0.73 eV) only through one of the five. Two barriers calculated as 1.1 eV were measured as 0.16 and 0.30 eV, and one calculated as −0.54 eV as 0.15 eV. HSE06, which hadn't been chosen beforehand, did better on the same five, with 0.37 eV in a value and 0.16 eV in a change. The barrier for electrons did worse than predicting no change, with a mean error of 1.2 eV on six junctions, whose values were derived from valence offsets and gaps, or from tunnelling fits that their authors call underestimates (Kim et al., 2017 and 2019; Cho et al., 2021). Alloys and the gaps are unchecked.", "properties": {"barrier for holes": {"bar": "missed, with too few cases, an error in a change of 0.43 eV, against a bar of 0.35 and 0.73 for predicting no change, and an error in a value of 0.58 eV, against a bar of 0.17", "least_change_taken_as_resolved": "0.75 eV"}}, "failed": {"barrier for electrons": "an error in a change of 0.83 eV, against a bar of 0.13 and 0.27 for predicting no change"}}, "warnings": "An alloy is one small ordered cell, the interfaces are undoped, and the atoms don't vibrate. Whether a layer could be grown, or would relax its strain, separate or take another structure, is untested. Each bulk layer keeps a centre of inversion, so a ferroelectric is calculated unpolarised. The superlattice's free planes can polarise. In five junctions with a titanate, barring their moves in the plane changed the r²SCAN line-up by up to 0.05 eV. Relaxed in the DFT code's r²SCAN, eleven alloys' lattice constants lay from 0.1% below to 0.8% above the interpolated ones, so an alloy's strains can be out by that much. Two B cations in equal amounts are in rock-salt order, whose gap may be far from a random alloy's. The layers share an AO plane at one interface and a BO₂ plane at the other, and the barriers are the mean of the two. Those planes leave no charge even where the cations' valences differ, so any electron gas is left out.", "definitions": "The barrier for electrons is the second layer's conduction edge less the first's, and that for holes is the first's valence edge less the second's. Of the four methods, the last is the result, and the only one that the check against measurements speaks of. The substrate only sets the lattice in the plane. Strain is positive under tension, against a lattice that in an alloy is interpolated linearly between calculated ones.", "barriers_from_the_first_layer_into_the_second_eV": {"r²SCAN": {"electrons": -2.799, "holes": 0.446}, "HSE06": {"electrons": -3.347, "holes": 0.275}, "dielectric-dependent hybrid": {"electrons": -3.386, "holes": 0.199}, "that hybrid with spin–orbit coupling": {"electrons": -3.405, "holes": 0.364}}, "calculated_alignment": "staggered (type II)", "layers": [{"material": "LaSc₀.₇₅Lu₀.₂₅O₃", "is_an_ordered_model_of_an_alloy": true, "strains_along_the_cell_vectors_in_the_plane_percent": [1.11, 1.11], "principal_strains_in_the_plane_percent": [1.11, 1.11], "strain_along_the_growth_percent": -0.89, "mean_bonds_A": {"Sc–O": 2.125, "Lu–O": 2.195}, "warning": "The spin–orbit shift of a valence edge with Lu 4f in it is r²SCAN's, and is too large. In LaLuO₃ the DFT code gives 0.21 eV in r²SCAN, and 0.04 eV in the hybrid itself.", "mean_B_O_B_angles_degrees": {"in the plane": 147.9, "across the plane": 144.1}, "electronic_permittivity_r2scan": 4.57, "share_of_exact_exchange": 0.219, "orbitals_of_the_edges_r2scan": {"valence": {"O 2p": 0.798, "Lu 4f": 0.177, "La 5d": 0.012}, "conduction": {"O 2p": 0.02, "Sc 3d": 0.563, "Lu 5d": 0.048, "La 5d": 0.095, "La 4f": 0.273}}, "gap_eV": {"r²SCAN": 4.243, "HSE06": 5.725, "dielectric-dependent hybrid": 6.148, "that hybrid with spin–orbit coupling": 5.999}, "structure_before_relaxing_A": {"symbols": ["O", "O", "O", "O", "O", "O", "O", "O", "O", "O", "O", "O", "Sc", "Sc", "Sc", "Lu", "La", "La", "La", "La"], "cell": [[5.842, 0.0, 0.0], [0.0, 5.842, 0.0], [0.0, 0.0, 8.118166]], "positions": [[1.31445, 1.60655, -0.202937], [4.23545, 1.31445, 0.202937], [1.60655, 4.52755, -0.202937], [4.52755, 4.23545, 0.202937], [0.292124, 0.0, 2.029542], [2.628876, 2.921, 2.029542], [1.31445, 1.60655, 4.262021], [4.23545, 1.31445, 3.856146], [1.60655, 4.52755, 4.262021], [4.52755, 4.23545, 3.856146], [-0.292124, 0.0, 6.088625], [3.213124, 2.921, 6.088625], [0.0, 0.0, 0.0], [2.921, 2.921, 0.0], [0.0, 0.0, 4.059083], [2.921, 2.921, 4.059083], [2.921, 0.0, 2.029542], [0.0, 2.921, 2.029542], [2.921, 0.0, 6.088625], [0.0, 2.921, 6.088625]]}, "structure_after_relaxing_A": {"symbols": ["O", "O", "O", "O", "O", "O", "O", "O", "O", "O", "O", "O", "Sc", "Sc", "Sc", "Lu", "La", "La", "La", "La"], "cell": [[5.842, 0.0, 0.0], [0.0, 5.842, 0.0], [-0.008942, -0.023537, 8.099484]], "positions": [[1.205865, 1.692094, 7.6704], [4.135301, 1.199446, 0.438841], [1.697757, 4.619017, 7.660642], [4.627193, 4.126369, 0.429084], [0.608052, 0.20914, 2.016023], [2.294661, 3.140546, 1.971583], [1.117964, 1.728014, 4.500126], [4.114466, 1.115834, 3.588054], [1.718592, 4.70263, 4.51143], [4.715095, 4.090449, 3.599357], [5.225006, -0.232677, 6.083461], [3.538397, 2.677918, 6.1279], [0.0, 0.0, 0.0], [2.921, 2.921, 0.0], [-0.004471, -0.011768, 4.049742], [2.916529, 2.909232, 4.049742], [2.974363, -0.246597, 1.990412], [-0.053681, 2.656094, 1.998193], [2.858695, 0.22306, 6.109072], [0.044739, 3.16237, 6.101291]]}}, {"material": "Ba₀.₅Pb₀.₅SnO₃", "is_an_ordered_model_of_an_alloy": true, "strains_along_the_cell_vectors_in_the_plane_percent": [0.71, 0.71], "principal_strains_in_the_plane_percent": [0.71, 0.71], "strain_along_the_growth_percent": -0.22, "mean_bonds_A": {"Sn–O": 2.069}, "mean_B_O_B_angles_degrees": {"in the plane": 171.4, "across the plane": 165.1}, "electronic_permittivity_r2scan": 4.89, "share_of_exact_exchange": 0.204, "orbitals_of_the_edges_r2scan": {"valence": {"O 2p": 0.847, "Pb 6s": 0.14}, "conduction": {"O 2s": 0.171, "O 2p": 0.172, "Sn 5s": 0.615, "Ba 6s": 0.011, "Pb 6s": 0.026}}, "gap_eV": {"r²SCAN": 1.889, "HSE06": 2.653, "dielectric-dependent hybrid": 2.961, "that hybrid with spin–orbit coupling": 2.958}, "structure_before_relaxing_A": {"symbols": ["O", "O", "O", "O", "O", "O", "O", "O", "O", "O", "O", "O", "Sn", "Sn", "Sn", "Sn", "Ba", "Pb", "Ba", "Pb"], "cell": [[5.842, 0.0, 0.0], [0.0, 5.842, 0.0], [0.0, 0.0, 8.168409]], "positions": [[1.31445, 1.60655, -0.204231], [4.23545, 1.31445, 0.204231], [1.60655, 4.52755, -0.204231], [4.52755, 4.23545, 0.204231], [0.29207, 0.0, 2.042102], [2.62893, 2.921, 2.042102], [1.31445, 1.60655, 4.288436], [4.23545, 1.31445, 3.879973], [1.60655, 4.52755, 4.288436], [4.52755, 4.23545, 3.879973], [-0.29207, 0.0, 6.126307], [3.21307, 2.921, 6.126307], [0.0, 0.0, 0.0], [2.921, 2.921, 0.0], [0.0, 0.0, 4.084205], [2.921, 2.921, 4.084205], [2.921, 0.0, 2.042102], [0.0, 2.921, 2.042102], [2.921, 0.0, 6.126307], [0.0, 2.921, 6.126307]]}, "structure_after_relaxing_A": {"symbols": ["O", "O", "O", "O", "O", "O", "O", "O", "O", "O", "O", "O", "Sn", "Sn", "Sn", "Sn", "Ba", "Pb", "Ba", "Pb"], "cell": [[5.842, 0.0, 0.0], [0.0, 5.842, 0.0], [0.0, 0.0, 8.18521]], "positions": [[1.380777, 1.540219, 8.016407], [4.305514, 1.384478, 0.001091], [1.536486, 4.457522, 8.184119], [4.461223, 4.301781, 0.168803], [0.122104, 0.238935, 2.046303], [2.681037, 2.800281, 2.046303], [1.380777, 1.540219, 4.261408], [4.305514, 1.384478, 4.091514], [1.536486, 4.457522, 4.093696], [4.461223, 4.301781, 3.923802], [5.719896, -0.238935, 6.138908], [3.160963, 3.041719, 6.138908], [-0.0, 0.0, 0.0], [2.921, 2.921, 0.0], [-0.0, 0.0, 4.092605], [2.921, 2.921, 4.092605], [2.947729, -0.026824, 2.046303], [0.13642, 2.783084, 2.046303], [2.894271, 0.026824, 6.138908], [-0.13642, 3.058916, 6.138908]]}}], "superlattice": {"thicknesses_A": {"Ba₀.₅Pb₀.₅SnO₃": 22.5, "LaSc₀.₇₅Lu₀.₂₅O₃": 26.3}, "atoms_held": [1, 3, 6, 8, 11, 14, 17, 20, 23, 26, 29, 31, 34, 36, 39, 42, 45, 48, 51, 53, 56, 59, 63, 66, 70, 73, 76, 79, 82, 85, 89, 92, 95, 98, 102, 105, 108, 111, 115, 118], "structure_before_relaxing_A": {"symbols": ["O", "O", "O", "O", "O", "O", "O", "O", "O", "O", "O", "O", "O", "O", "O", "O", "O", "O", "O", "O", "O", "O", "O", "O", "O", "O", "O", "O", "O", "O", "O", "O", "O", "Sn", "Sn", "Sn", "Sn", "Sn", "Sn", "Sn", "Sn", "Sn", "Sn", "Sn", "Ba", "Ba", "Ba", "Pb", "Pb", "Pb", "Ba", "Ba", "Pb", "Pb", "Pb", "O", "O", "O", "O", "O", "O", "O", "O", "O", "O", "O", "O", "O", "O", "O", "O", "O", "O", "O", "O", "O", "O", "O", "O", "O", "O", "O", "O", "O", "O", "O", "O", "O", "O", "O", "O", "O", "O", "O", "Sc", "Sc", "Sc", "Sc", "Sc", "Sc", "Sc", "Sc", "Sc", "Sc", "Lu", "Lu", "Lu", "La", "La", "La", "La", "La", "La", "La", "La", "La", "La", "La", "La", "La"], "cell": [[5.842, 0.0, 0.0], [0.0, 5.842, 0.0], [-0.029062, -0.076495, 48.83265]], "positions": [[1.351715, 1.463724, 48.663847], [1.380777, 1.540219, 8.016407], [1.380777, 1.540219, 16.201617], [4.305514, 1.384478, 8.186301], [4.305514, 1.384478, 16.371511], [1.507424, 4.381027, 48.831559], [1.536486, 4.457522, 8.184119], [1.536486, 4.457522, 16.369329], [4.461223, 4.301781, 8.354013], [4.461223, 4.301781, 16.539223], [0.122104, 0.238935, 2.046303], [0.122104, 0.238935, 10.231513], [0.122104, 0.238935, 18.416723], [2.681037, 2.800281, 2.046303], [2.681037, 2.800281, 10.231513], [2.681037, 2.800281, 18.416723], [1.380777, 1.540219, 4.261408], [1.380777, 1.540219, 12.446618], [1.380777, 1.540219, 20.631828], [4.305514, 1.384478, 4.091514], [4.305514, 1.384478, 12.276724], [4.305514, 1.384478, 20.461934], [1.536486, 4.457522, 4.093696], [1.536486, 4.457522, 12.278906], [1.536486, 4.457522, 20.464116], [4.461223, 4.301781, 3.923802], [4.461223, 4.301781, 12.109012], [4.461223, 4.301781, 20.294222], [5.719896, 5.603065, 6.138908], [5.719896, 5.603065, 14.324118], [3.160963, 3.041719, 6.138908], [3.160963, 3.041719, 14.324118], [3.160963, 3.041719, 22.509328], [-0.0, -0.0, -0.0], [-0.0, -0.0, 8.18521], [-0.0, -0.0, 16.37042], [2.921, 2.921, 8.18521], [2.921, 2.921, 16.37042], [-0.0, -0.0, 4.092605], [-0.0, -0.0, 12.277815], [-0.0, -0.0, 20.463025], [2.921, 2.921, 4.092605], [2.921, 2.921, 12.277815], [2.921, 2.921, 20.463025], [2.947729, 5.815176, 2.046303], [2.947729, 5.815176, 10.231513], [2.947729, -0.026824, 18.416723], [0.13642, 2.783084, 2.046303], [0.13642, 2.783084, 10.231513], [0.13642, 2.783084, 18.416723], [2.894271, 0.026824, 6.138908], [2.894271, 0.026824, 14.324118], [5.70558, 3.058916, 6.138908], [5.70558, 3.058916, 14.324118], [5.70558, 3.058916, 22.509328], [1.212571, 1.709747, 24.105115], [1.203629, 1.68621, 32.204599], [1.194687, 1.662673, 40.304083], [4.133065, 1.193562, 24.97304], [4.124123, 1.170025, 33.072524], [4.115181, 1.146488, 41.172008], [4.135301, 1.199446, 0.438841], [1.704463, 4.63667, 24.095357], [1.695521, 4.613133, 32.194841], [1.686579, 4.589596, 40.294325], [4.624957, 4.120485, 24.963283], [4.616015, 4.096948, 33.062767], [4.607073, 4.073411, 41.162251], [4.627193, 4.126369, 0.429084], [0.605816, 0.203256, 26.550222], [0.596874, 0.179719, 34.649706], [0.587932, 0.156182, 42.74919], [2.292425, 3.134662, 26.505782], [2.283483, 3.111125, 34.605266], [2.274541, 3.087588, 42.70475], [1.115728, 1.72213, 29.034325], [1.106786, 1.698593, 37.133809], [1.097844, 1.675056, 45.233293], [4.11223, 1.10995, 28.122253], [4.103288, 1.086413, 36.221737], [4.094346, 1.062876, 44.321221], [1.716356, 4.696746, 29.045629], [1.707414, 4.673209, 37.145113], [1.698472, 4.649672, 45.244597], [4.712859, 4.084565, 28.133556], [4.703917, 4.061028, 36.23304], [4.694975, 4.037491, 44.332524], [5.231712, 5.626976, 22.518176], [5.22277, 5.603439, 30.61766], [5.213828, 5.579902, 38.717144], [5.204886, 5.556365, 46.816628], [3.536161, 2.672034, 30.662099], [3.527219, 2.648497, 38.761583], [3.518277, 2.62496, 46.861067], [-0.002236, -0.005884, 24.534199], [-0.011178, -0.029421, 32.633683], [-0.02012, -0.052958, 40.733167], [2.918764, 2.915116, 24.534199], [2.909822, 2.891579, 32.633683], [2.90088, 2.868042, 40.733167], [2.921, 2.921, 0.0], [-0.006707, -0.017652, 28.583941], [-0.015649, -0.041189, 36.683425], [-0.024591, -0.064726, 44.782909], [2.914293, 2.903348, 28.583941], [2.905351, 2.879811, 36.683425], [2.896409, 2.856274, 44.782909], [2.972127, 5.589519, 26.524611], [2.963185, 5.565982, 34.624095], [2.954243, 5.542445, 42.723579], [5.786083, 2.65021, 26.532392], [5.777141, 2.626673, 34.631876], [5.768199, 2.603136, 42.73136], [2.865401, 0.240713, 22.543787], [2.856459, 0.217176, 30.643271], [2.847517, 0.193639, 38.742755], [2.838575, 0.170102, 46.842239], [0.042503, 3.156486, 30.63549], [0.033561, 3.132949, 38.734974], [0.024619, 3.109412, 46.834458]]}, "structure_after_relaxing_A": {"symbols": ["O", "O", "O", "O", "O", "O", "O", "O", "O", "O", "O", "O", "O", "O", "O", "O", "O", "O", "O", "O", "O", "O", "O", "O", "O", "O", "O", "O", "O", "O", "O", "O", "O", "Sn", "Sn", "Sn", "Sn", "Sn", "Sn", "Sn", "Sn", "Sn", "Sn", "Sn", "Ba", "Ba", "Ba", "Pb", "Pb", "Pb", "Ba", "Ba", "Pb", "Pb", "Pb", "O", "O", "O", "O", "O", "O", "O", "O", "O", "O", "O", "O", "O", "O", "O", "O", "O", "O", "O", "O", "O", "O", "O", "O", "O", "O", "O", "O", "O", "O", "O", "O", "O", "O", "O", "O", "O", "O", "O", "Sc", "Sc", "Sc", "Sc", "Sc", "Sc", "Sc", "Sc", "Sc", "Sc", "Lu", "Lu", "Lu", "La", "La", "La", "La", "La", "La", "La", "La", "La", "La", "La", "La", "La"], "cell": [[5.842, 0.0, 0.0], [0.0, 5.842, 0.0], [-0.029062, -0.076495, 48.83265]], "positions": [[1.27269, 1.496983, 48.409833], [1.380777, 1.540219, 8.016407], [1.428711, 1.488853, 16.199718], [4.305514, 1.384478, 8.186301], [4.384445, 1.472598, 16.497278], [1.579064, 4.497115, 48.431971], [1.536486, 4.457522, 8.184119], [1.503602, 4.433603, 16.272076], [4.461223, 4.301781, 8.354013], [4.405045, 4.355203, 16.538354], [0.233759, -0.154751, 2.042099], [0.122104, 0.238935, 10.231513], [0.210416, 0.170886, 18.426489], [2.70486, 2.920084, 2.072264], [2.681037, 2.800281, 10.231513], [2.64179, 2.903129, 18.438504], [1.501922, 1.397564, 4.290432], [1.380777, 1.540219, 12.446618], [1.572292, 1.37299, 20.743342], [4.370293, 1.428216, 4.023106], [4.305514, 1.384478, 12.276724], [4.492402, 1.587073, 20.154048], [1.422429, 4.344961, 4.236937], [1.536486, 4.457522, 12.278906], [1.503772, 4.44212, 20.77456], [4.425752, 4.334908, 3.90433], [4.461223, 4.301781, 12.109012], [4.238193, 4.559041, 20.380118], [5.676547, 5.609751, 6.148803], [5.719896, 5.603065, 14.324118], [3.183446, 3.025174, 6.134333], [3.160963, 3.041719, 14.324118], [3.280232, 2.697439, 22.466468], [-0.022075, 0.028414, -0.022411], [0.0, 0.0, 8.18521], [0.008522, -0.021002, 16.375166], [2.921, 2.921, 8.18521], [2.882717, 2.94004, 16.384161], [0.014958, 0.032762, 4.103686], [-0.0, 0.0, 12.277815], [-0.005771, -0.012913, 20.490401], [2.882839, 2.903516, 4.090884], [2.921, 2.921, 12.277815], [2.942859, 2.954545, 20.480428], [2.931839, 5.83419, 2.071648], [2.947729, 5.815176, 10.231513], [2.915936, 0.003864, 18.426457], [-0.080596, 3.158845, 2.138094], [0.13642, 2.783084, 10.231513], [-0.064527, 2.689214, 18.356172], [2.909104, 0.01447, 6.154118], [2.894271, 0.026824, 14.324118], [5.726345, 3.09235, 6.14049], [5.70558, 3.058916, 14.324118], [5.85425, 2.759287, 22.56468], [1.231318, 1.693342, 24.244473], [1.203629, 1.68621, 32.204599], [1.194793, 1.662414, 40.300782], [4.146457, 1.180492, 24.869643], [4.124123, 1.170025, 33.072524], [4.117236, 1.15375, 41.17934], [4.192908, 1.222706, 0.12778], [1.859245, 4.742112, 24.166385], [1.695521, 4.613133, 32.194841], [1.682327, 4.590455, 40.291898], [4.650834, 4.113576, 24.900429], [4.616015, 4.096948, 33.062767], [4.601092, 4.080919, 41.168357], [4.635344, 4.167319, 0.215816], [0.596377, 0.162522, 26.540578], [0.596874, 0.179719, 34.649706], [0.583773, 0.162193, 42.742644], [2.317367, 3.136777, 26.48749], [2.283483, 3.111125, 34.605266], [2.266332, 3.089632, 42.694537], [1.131902, 1.707586, 29.018235], [1.106786, 1.698593, 37.133809], [1.07167, 1.692791, 45.225455], [4.133729, 1.115618, 28.079987], [4.103288, 1.086413, 36.221737], [4.07737, 1.04811, 44.355398], [1.715907, 4.680509, 29.053694], [1.707414, 4.673209, 37.145113], [1.731262, 4.686373, 45.195218], [4.72719, 4.073409, 28.112722], [4.703917, 4.061028, 36.23304], [4.705272, 4.026308, 44.350672], [5.414658, 6.02759, 22.474177], [5.221084, 5.600459, 30.611508], [5.213828, 5.579902, 38.717144], [5.276632, 5.571828, 46.792536], [3.540891, 2.666164, 30.655432], [3.527219, 2.648497, 38.761583], [3.441354, 2.690968, 46.843091], [0.066375, -0.081212, 24.535144], [-0.011178, -0.029421, 32.633683], [-0.022236, -0.049191, 40.726204], [2.908989, 2.903157, 24.514681], [2.909822, 2.891579, 32.633683], [2.89837, 2.870646, 40.728889], [2.967135, 2.929306, 0.033295], [-0.004121, -0.032684, 28.572813], [-0.015649, -0.041189, 36.683425], [-0.003778, -0.073079, 44.756163], [2.92837, 2.90251, 28.568426], [2.905351, 2.879811, 36.683425], [2.875987, 2.859841, 44.772581], [2.988247, 5.590618, 26.470895], [2.963185, 5.565982, 34.624095], [2.953442, 5.542575, 42.7278], [5.8005, 2.617064, 26.496468], [5.777141, 2.626673, 34.631876], [5.763082, 2.606794, 42.730871], [2.944916, 0.128517, 22.523619], [2.852904, 0.213911, 30.634999], [2.847517, 0.193639, 38.742755], [2.855162, 0.163757, 46.828479], [0.051553, 3.150648, 30.618299], [0.033561, 3.132949, 38.734974], [-0.027338, 3.055738, 46.864626]]}}, "run_times": ["r²SCAN relaxation of a strained layer in the DFT code, 4 runs (20 atoms): 60 to 109 s each on 16 vCPUs (AMD EPYC).", "r²SCAN bands and permittivity of a strained layer in the DFT code, 2 runs (20 atoms): 171 to 198 s each on 16 vCPUs (AMD EPYC, Intel Xeon).", "r²SCAN, HSE06, dielectric-dependent hybrid and spin–orbit levels of a strained layer in the DFT code, 2 runs (20 atoms): 246 to 356 s each on 16 vCPUs (AMD EPYC, Intel Xeon).", "r²SCAN relaxation of the superlattice (120 atoms): 505 s on 16 vCPUs (Intel Xeon)."]}